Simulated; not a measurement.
{"formula": "Pb2(VO)3(SeO3)5", "space_group": "Pnma", "property": "the gap in a hybrid made for molecules, with unscreened exchange at long range", "method": {"name": "a long-range corrected hybrid, starting from the crystal as relaxed in r²SCAN+U (U = 1 eV on V)", "program": "dft", "settings": {"hybrid": "LC-wPBE"}, "run_in": "LC-ωPBE", "as_run": ["The DFT code calculated the crystal as relaxed in r²SCAN+U, with no atom moved and in its magnetic order, in LC-ωPBE, which has no exact exchange at short range and 100% at long range, on PBE."], "in_general": "CAM-B3LYP (Yanai et al., 2004) and LC-ωPBE (Vydrov and Scuseria, 2006) lack a crystal's screening. Spin–orbit coupling and zero-point motion are left out. Allowing for those, in our tests CAM-B3LYP's gaps were 1 to 3 eV too wide in semiconductors and main-group oxides, and LC-ωPBE's 4 to 5, reaching 5 and 7 with partly filled d shells. CAM-B3LYP was within about 1 eV in alkali halides and alkaline-earth fluorides. The DFT code gives the levels and the moments. Our own scripts find the band edges, taking levels between the k-mesh's points from a like hybrid of shorter range.", "caveats": ["Spin–orbit coupling, which is left out, may narrow this gap. In our tests on 186 insulators with lead, pooled over methods from PBE and r²SCAN to hybrids and G₀W₀, it took 0.3 eV off the gap in the median, and up to 1.4."]}, "notes": ["The DFT code calculated the crystal as relaxed in r²SCAN+U, with no atom moved and in its magnetic order, in LC-ωPBE, which has no exact exchange at short range and 100% at long range, on PBE."], "structure": {"cell": {"a": 17.003, "b": 10.741, "c": 9.064}, "sites": [["Pb", "4c", 0.1908, 0.25, 0.1215], ["Pb", "4c", 0.2824, 0.25, 0.6416], ["V", "4c", 0.4776, 0.25, 0.5206], ["V", "8d", 0.1575, 0.5068, 0.4697], ["Se", "4c", 0.0616, 0.25, 0.601], ["Se", "8d", 0.0462, 0.0195, 0.1831], ["Se", "8d", 0.1862, 0.5205, 0.824], ["O", "4c", 0.04, 0.25, 0.7796], ["O", "4c", 0.4292, 0.25, 0.3681], ["O", "8d", 0.0573, 0.1159, 0.0324], ["O", "8d", 0.085, 0.6012, 0.4588], ["O", "8d", 0.0901, 0.6127, 0.1169], ["O", "8d", 0.1211, 0.0855, 0.2825], ["O", "8d", 0.1298, 0.1299, 0.603], ["O", "8d", 0.215, 0.5656, 0.649], ["O", "8d", 0.2423, 0.6227, 0.919], ["O", "8d", 0.2492, 0.6014, 0.3612]], "relaxed_in": "r²SCAN+U (U = 1 eV on V)", "starting_structure": "a measured one from the Crystallography Open Database"}, "values": {"band_gap_by_LC-ωPBE_in_eV": 9.59}, "notes_on_the_results": {"notes": ["Band gap (LC-ωPBE): 9.59 eV, direct, at Γ. Spin–orbit coupling, which is left out, may narrow this gap. In our tests on 186 insulators with lead, pooled over methods from PBE and r²SCAN to hybrids and G₀W₀, it took 0.3 eV off the gap in the median, and up to 1.4. r²SCAN+U's own gap is 2.36 eV, and direct.", "Moments in LC-ωPBE: V1 0.71 (0.72 before), V2 0.70 (0.71 before) μB, with a net moment of 0.00 μB per formula unit."]}, "run_times": {"this_calculation": ["LC-ωPBE single point (112 atoms, 4 k-points, spin-polarised): 2.9 h on 32 vCPUs (AMD EPYC).", "The DFT code, double-range-separated hybrid single point with band energies (112 atoms, 4 k-points, bands at 1 k-point, spin-polarised): 47 min on 32 vCPUs (AMD EPYC).", "Together these used 117 vCPU-hours."]}}